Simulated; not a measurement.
{"formula": "InF2", "space_group": "C2/c", "property": "relaxed structure and formation energy", "method": {"name": "r²SCAN", "program": "dft", "known_error": "On oxides and halides in our tests, it missed measured formation enthalpies by 0.07 eV per atom and volumes by 1% on average. Its competing phases and elements may have used one too. Put on one zero, their energies agreed within 0.13 meV per atom in nine of ten, but about one magnetic run in fifty ended in another state."}, "notes": ["A learned potential took the relaxation's first steps, and DFT finished it. No distortion of lower symmetry was looked for, except any that an order of spins or orbitals brings, so the crystal may be unstable against one.", "The hull is built from a list of measured and predicted phases of these elements, in the same method. Most of those were relaxed by a learned potential and then loosely by DFT, which in a few left the potential's cell as it was.", "A label such as In1 counts that element's sites, in the structure's order.", "The formation energy is relative to tetragonal In and F₂ molecules.", "Our list of phases has no other structure of this formula, so none was compared.", "The gap of a halide in r²SCAN is typically 25 to 35% too narrow, by our tests."], "structure": {"cell": {"a": 13.382, "b": 5.287, "c": 5.829, "beta": 106.36}, "sites": [["In", "4c", 0.25, 0.25, 0], ["In", "4e", 0, 0.2457, 0.25], ["F", "8f", 0.1045, 0.405, 0.9522], ["F", "8f", 0.2037, 0.0633, 0.6682]], "relaxed_in": "r²SCAN", "before_relaxation": {"source": "a calculated one from the Alexandria database", "space_group": "C2/c", "cell": {"a": 13.632, "b": 5.413, "c": 5.972, "beta": 105.68}, "sites": [["In", "4c", 0.25, 0.25, 0], ["In", "4e", 0, 0.2491, 0.25], ["F", "8f", 0.1054, 0.3998, 0.9506], ["F", "8f", 0.2015, 0.0483, 0.6806]]}}, "values": {"formation_energy_eV_per_atom": -2.498, "energy_above_hull_meV_per_atom": 0, "cohesive_energy_eV_per_atom": 3.88, "band_gap_eV": 1.37, "gap_is_direct": true, "least_direct_gap_eV": 1.37, "density_g_per_cm3": 5.13, "volume_Å3_per_atom": 16.49, "magnetic_order": "none", "dimensions_of_bonding": 3, "is_polar": false, "nearest_neighbours_Å": {"In–F": 2.06}, "neighbours": {"In1": "6 F (2 at 2.06 and 4 at 2.10 Å) [InF₆ octahedron]", "In2": "4 F (2 at 2.41 and 2 at 2.65 Å) [InF₄, all to one side, with angles of 75, 77, 80 and 143°]", "F1": "3 In (1 at 2.06, 1 at 2.41 and 1 at 2.65 Å)", "F2": "2 In at 2.10 Å (138° apart)"}, "shortest_distances_of_other_pairs_Å": {"In–In": 3.9}, "lowest_mixture_of_other_formulas": [{"formula": "In2F3", "space_group": "C2/m", "share_of_atoms": 0.556, "formation_energy_eV_per_atom": -2.248, "structure_is_from": "Alexandria"}, {"formula": "InF3", "space_group": "R-3c", "share_of_atoms": 0.444, "formation_energy_eV_per_atom": -2.804, "structure_is_from": "the Materials Project"}], "energy_above_that_mixture_meV_per_atom": -3}, "measured": ["Measured on InF2 (phase not stated): density 6.1 g/cm³.", "Measured on InF2 (phase not stated): density 6.01 g/cm³."], "notes_on_the_results": {"notes": ["Through its 6 F, In1 shares corners with 8 In (In–F–In 116 to 140°). Through its 4 F, In2 shares edges with 2 In, and corners with 4 In (In–F–In 116 to 140°).", "The relaxed crystal is itself among the listed phases, one from Alexandria.", "No moments survive from a start with parallel spins.", "The band gap is direct, at the zone-boundary point k = (1, 0, 0). Here k is in the reciprocal axes of the conventional cell."]}, "run_times": {"relaxation_and_ground_state": ["The learned potential PET-MAD, first guess at the structure, which DFT may not use (12 atoms): 13 s on 4 vCPUs (AMD EPYC).", "r²SCAN single point, 2 runs (12 atoms): 11 s (48 k-points, spin-polarised) and 15 s (243 k-points) on 4 vCPUs (AMD EPYC).", "r²SCAN relaxation (12 atoms, 48 k-points, 7 steps): 17 s on 4 vCPUs (AMD EPYC).", "r²SCAN single point with band energies (12 atoms, 48 k-points, bands at 110 k-points): 10 s on 16 vCPUs (AMD EPYC).", "r²SCAN single point with band energies (12 atoms, 48 k-points, bands at 15 k-points): 12 s on 4 vCPUs (AMD EPYC).", "Together these used 7.2 vCPU-minutes."]}}